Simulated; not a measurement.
{"material": "amorphous N₅₄Si₄₆ at 2.964 g/cm³", "family": "covalent amorphous films", "design": {"base": "Si", "second": "N", "second_percent": 54, "third": null, "third_percent": 0, "fourth": null, "fourth_percent": 0, "packing": 99}, "nominal_atomic_percent": {"N": 54.0, "Si": 46.0}, "method": "One cell of this glass, which learned potentials quenched from the melt and DFT then relaxed. One cell's values scatter about the glass's. Springs hindered gas molecules from forming while it was hot, and where there is Si they also hinder any O from bonding to C or H. The density is an input. So fast a quench leaves far more dangling bonds than a real film has, and the composition may really crystallise or unmix. VASP then calculated the cells in r²SCAN+rVV10 at one k-point, without spin. A cell counts as relaxed if no force is over 0.15 eV/Å. A learned potential proposes how the ions follow a strain or a field, and directions in which it slides are pinned. That can leave one cell's modulus a fifth too high. The moduli are Voigt's averages, an upper bound. Neighbours are counted within 0.4 Å of the sum of their covalent radii but not across four-membered rings, and their means are over the atoms other than hydrogen. The mean bond length averages each kind of bond's median, and leaves out bonds to hydrogen. The formation energy is from the elements' crystals and molecules, whose runs had their own cutoff and k-meshes, with no correction. The electrons' responses are plain r²SCAN's. The spectrum is of independent electrons on a finer mesh, with the empty bands raised by HSE06's shift. The index is at 633 nm, from ε∞ in a finite field, with that spectrum's dispersion. A defect's absorption can pull a cell's index below √ε∞.", "check_against_measurements": {"summary": "Against measurements on deposited films, at their measured densities, this method's mean error, and its root-mean-square error in a change, were: Young's modulus 15% high and 31% (9 cases, and 4 with no value); index 31% high and 76% (10 cases, and 7 with no value); dielectric constant κ 4% low and 23% (13 cases, and 1 with no value). Over amorphous materials of all sorts, they were 1% high and 2% for 50 bond lengths, and 1% high and 13% for 53 coordination numbers. The index did no better than predicting no change. No formation energy or thermal conductivity was compared.", "properties": {"Young's modulus": {"bar": "missed, with an error in a change of 31%, against a bar of 22% and 143% for predicting no change", "least_change_taken_as_resolved": "37%"}, "dielectric constant κ": {"bar": "missed, with an error in a change of 23%, against a bar of 15% and 40% for predicting no change", "least_change_taken_as_resolved": "27%"}, "mean bond length": {"bar": "missed, with an error in a change of 2.7% among films, against a bar of 2% and 22% for predicting no change", "least_change_taken_as_resolved": "4%"}, "mean coordination number": {"bar": "missed, with an error in a change of 13% (15% among films), against a bar of 10% and 69% for predicting no change", "least_change_taken_as_resolved": "17%"}}, "failed": {"refractive index": "an error in a change of 76%, against a bar of 3.5% and 18% for predicting no change"}}, "atoms_in_the_cell": {"N": 54, "Si": 46}, "density_g_per_cm3": 2.964, "youngs_modulus_gpa": 261.988, "mean_coordination": 3.48, "mean_bond_length_angstrom": 1.796, "formation_energy_ev_per_atom": -0.993, "pressure_gpa": -4.348, "static_dielectric_constant": 8.823, "refractive_index": 2.173, "bulk_modulus_gpa": 164.822, "shear_modulus_gpa": 106.061, "electronic_dielectric_constant": 4.519, "hse06_gap_between_levels_at_gamma_ev": 3.499, "failures": [], "structure_from_the_learned_potential": {"cubic_cell_side_angstrom": 10.469, "positions_angstrom": {"N": [[6.711, 0.357, 6.761], [0.424, 3.032, 0.703], [8.676, 4.075, 9.938], [9.245, 1.296, 6.952], [2.058, 3.395, 5.942], [8.195, 9.531, 10.093], [5.94, 0.094, 0.794], [1.274, 5.904, 4.79], [3.488, 2.96, 1.038], [0.859, 8.425, 3.527], [0.421, 8.516, 0.66], [2.106, 0.398, 4.494], [7.138, 5.721, 6.176], [6.798, 7.955, 3.224], [8.698, 6.556, 0.989], [0.679, 5.861, 2.123], [5.425, 9.335, 8.877], [4.693, 9.817, 3.794], [9.632, 4.102, 5.415], [6.649, 1.079, 3.213], [8.663, 8.914, 5.68], [0.605, 5.54, 9.874], [4.136, 7.09, 3.475], [9.801, 6.564, 6.776], [3.956, 0.017, 6.593], [3.178, 10.387, 0.524], [1.519, 0.353, 7.732], [5.885, 6.148, 1.332], [2.484, 8.498, 9.002], [4.781, 6.646, 7.891], [3.027, 3.968, 8.933], [3.302, 4.423, 3.863], [0.53, 3.005, 8.354], [10.338, 0.649, 9.8], [9.138, 6.669, 4.127], [7.148, 3.222, 7.616], [4.686, 4.259, 6.345], [7.083, 3.153, 5.047], [9.064, 1.262, 4.408], [7.483, 1.575, 9.36], [5.66, 8.284, 5.91], [8.912, 9.462, 2.926], [2.111, 5.82, 7.378], [4.253, 1.45, 9.121], [7.488, 7.742, 8.077], [0.546, 0.518, 2.107], [8.582, 1.288, 1.392], [5.807, 3.727, 10.206], [3.629, 7.611, 0.585], [10.184, 8.817, 8.257], [4.454, 2.031, 4.626], [1.521, 8.366, 6.242], [5.575, 3.685, 2.651], [0.811, 3.134, 3.408]], "Si": [[0.864, 4.042, 4.891], [3.361, 1.335, 1.709], [7.534, 0.551, 0.222], [2.219, 5.5, 9.112], [10.434, 6.627, 0.698], [2.465, 8.866, 0.238], [1.601, 1.444, 3.157], [0.119, 4.08, 2.078], [6.0, 2.506, 3.86], [4.254, 6.486, 1.78], [8.836, 5.707, 5.606], [0.14, 1.328, 8.203], [9.84, 9.466, 9.791], [3.256, 6.046, 4.496], [1.021, 6.693, 6.394], [4.718, 0.026, 10.009], [5.495, 9.765, 7.017], [3.152, 1.095, 7.733], [10.385, 3.906, 9.718], [10.232, 1.447, 0.852], [3.793, 5.766, 6.745], [1.412, 9.114, 7.802], [0.058, 9.357, 2.32], [6.888, 8.509, 9.559], [6.28, 7.071, 7.001], [0.323, 6.749, 3.577], [6.431, 4.115, 6.35], [3.654, 3.416, 5.215], [7.248, 3.293, 9.336], [2.169, 3.114, 7.668], [8.303, 8.234, 4.045], [4.174, 3.052, 9.904], [3.913, 4.175, 2.263], [5.29, 0.355, 2.428], [7.083, 7.358, 1.307], [8.99, 8.047, 7.223], [7.49, 1.45, 7.646], [5.342, 8.26, 4.144], [8.704, 2.632, 5.366], [3.823, 0.399, 4.887], [6.29, 4.465, 1.302], [1.072, 9.534, 4.982], [3.666, 7.174, 9.266], [8.285, 0.67, 2.983], [8.504, 4.747, 1.128], [9.471, 0.023, 5.601]]}}, "structure_relaxed_by_dft": {"cubic_cell_side_angstrom": 10.469, "positions_angstrom": {"N": [[6.693, 0.386, 6.759], [0.423, 2.991, 0.7], [8.658, 4.012, 9.973], [9.151, 1.558, 7.043], [2.04, 3.411, 5.958], [8.125, 9.546, 10.025], [6.008, 0.161, 0.813], [1.255, 5.913, 4.778], [3.47, 2.996, 1.045], [0.949, 8.35, 3.422], [10.441, 8.354, 0.623], [2.124, 0.356, 4.457], [7.129, 5.733, 6.172], [6.769, 7.891, 3.155], [8.588, 6.382, 1.006], [0.608, 5.822, 2.087], [5.439, 9.383, 8.868], [4.739, 9.849, 3.777], [9.638, 4.11, 5.436], [6.668, 1.167, 3.227], [8.613, 8.814, 5.734], [0.553, 5.522, 9.865], [4.101, 7.101, 3.453], [9.79, 6.551, 6.782], [3.939, 0.016, 6.586], [3.414, 0.07, 0.506], [1.479, 0.394, 7.694], [5.879, 6.054, 1.356], [2.506, 8.607, 9.093], [4.758, 6.665, 7.903], [3.03, 4.033, 8.934], [3.252, 4.446, 3.869], [0.563, 2.99, 8.393], [10.307, 0.589, 9.774], [9.123, 6.655, 4.121], [7.016, 3.26, 7.678], [4.659, 4.319, 6.315], [7.109, 3.138, 5.126], [9.147, 1.367, 4.41], [7.427, 1.583, 9.378], [5.643, 8.278, 5.89], [8.821, 9.621, 3.39], [2.089, 5.854, 7.392], [4.277, 1.535, 9.048], [7.464, 7.723, 8.091], [0.646, 0.426, 2.042], [8.641, 1.233, 1.407], [5.779, 3.708, 10.261], [3.859, 7.643, 0.527], [10.182, 8.795, 8.261], [4.437, 2.05, 4.662], [1.529, 8.375, 6.24], [5.523, 3.682, 2.717], [0.829, 3.116, 3.402]], "Si": [[0.835, 4.038, 4.9], [3.432, 1.384, 1.718], [7.585, 0.561, 0.22], [2.175, 5.554, 9.136], [10.287, 6.605, 0.667], [2.735, 8.996, 0.413], [1.61, 1.413, 3.13], [0.135, 4.031, 2.073], [6.011, 2.54, 3.942], [4.274, 6.482, 1.762], [8.837, 5.693, 5.607], [0.049, 1.34, 8.163], [9.776, 9.384, 9.813], [3.183, 6.071, 4.477], [0.992, 6.71, 6.397], [4.851, 0.16, 9.965], [5.495, 9.787, 7.014], [3.129, 1.104, 7.718], [10.37, 3.877, 9.719], [10.28, 1.368, 0.835], [3.763, 5.803, 6.754], [1.404, 9.144, 7.841], [0.959, 9.158, 1.86], [6.86, 8.497, 9.56], [6.275, 7.074, 6.998], [0.29, 6.736, 3.529], [6.415, 4.134, 6.368], [3.626, 3.436, 5.222], [7.205, 3.29, 9.362], [2.153, 3.143, 7.695], [8.22, 8.187, 4.077], [4.156, 3.098, 9.892], [3.878, 4.183, 2.29], [5.357, 0.406, 2.434], [7.066, 7.263, 1.313], [8.989, 8.038, 7.253], [7.47, 1.483, 7.658], [5.331, 8.26, 4.114], [8.764, 2.571, 5.539], [3.839, 0.411, 4.884], [6.271, 4.378, 1.352], [1.109, 9.441, 4.871], [3.652, 7.254, 9.264], [8.302, 0.747, 3.028], [8.48, 4.607, 1.182], [9.422, 10.185, 4.991]]}}, "run_times": ["melt and quenches on learned NEPs in LAMMPS, and an anneal on PET-MAD-S 1.6, 6 runs (100 atoms): 4,560 to 5,128 s each on 4 vCPUs (AMD EPYC).", "r²SCAN+rVV10 relaxation in VASP, 6 runs (100 atoms): 442 to 1,733 s each on 16 vCPUs (AMD EPYC, Intel Xeon).", "r²SCAN response to a field in VASP, 4 runs (100 atoms): 586 to 1,644 s each on 16 vCPUs (AMD EPYC).", "r²SCAN+rVV10 force constants in VASP, 3 runs (100 atoms): 418 to 531 s each on 16 vCPUs (AMD EPYC, Intel Xeon).", "r²SCAN+rVV10 elastic constants in VASP, 6 runs (100 atoms): 412 to 823 s each on 16 vCPUs (AMD EPYC, Intel Xeon).", "HSE06 levels in VASP, 4 runs (100 atoms): 85 to 233 s each on 16 vCPUs (AMD EPYC, Intel Xeon).", "r²SCAN optical spectrum in VASP, 4 runs (100 atoms): 268 to 586 s each on 16 vCPUs (AMD EPYC, Intel Xeon).", "r²SCAN+rVV10 force constants in VASP, with no result: 387 s on 16 vCPUs (AMD EPYC)."]}